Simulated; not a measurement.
{"property": "capture of carriers at a defect's level", "host": "α-Al₂O₃", "formula": "Al2O3", "space_group": "R-3c", "defect": "Si on a site of Al next to an interstitial O", "symbol": "Si_Al–O_i", "level": "(+2/+1)", "series": ["Capture at the levels of Si_Al–O_i in α-Al₂O₃", "Capture at the (+2/+1) level of Si_Al in α-Al₂O₃, alone and with a neighbouring defect", "Capture at the (+2/+1) level of O_i in α-Al₂O₃, alone and with a neighbouring defect"], "method": "Every value is calculated by DFT, and not measured, in our plane-wave PAW DFT code. Each is under its method's name: the screened hybrid HSE06; DD-r²SCAN, which is r²SCAN with a share of 1/ε∞ = 0.322 of unscreened exact exchange; the middle-range hybrid HISS; or plain r²SCAN, whose gap is too narrow. The cell has 190 sites, on r²SCAN's lattice, with one mean-value k-point and smooth cutoffs centred on 510 eV (HSE06 and HISS) and 540 eV (DD-r²SCAN and r²SCAN). Each charge's start came from a search of many sites, shapes and spins in r²SCAN and HSE06, on an earlier build. HSE06 relaxed those starts. To find two states that a downhill path joins, one charge's structure is then given the other charge and relaxed. Each method relaxed both states at those spins, and followed each along the line through the minima, with closed shells kept unpolarised. Lower electronic states were searched for at both minima's structures, and not at the other points. The points take a looser SCF tolerance than the default, which moved a test's energy by under 0.2 meV. Where the carrier leaves its orbital on the defect, the difference of the two curves is extended as a straight line. Levels have Kumagai and Oba's correction (Phys. Rev. B 89, 195205), and count from that method's own band edges. The ions beyond the cell are added, as a second vibration that a point charge displaces, to the relaxation energies, Huang–Rhys factors, light, barriers and cross-sections. Cross-sections follow Alkauskas, Yan and Van de Walle (Phys. Rev. B 90, 075202), on each method's anharmonic curves. All take HSE06's electron–phonon coupling with the bands within 26 meV of the edge, uncorrected for the cell's charge, and a point charge's Sommerfeld factor at HSE06's harmonic mean mass. That analysis is by our own code. There is no spin–orbit coupling, dispersion term, vibrational entropy or narrowing of the gap by vibrations.", "lab_check": {"result": "This kind missed most of the marks that were set before it was compared with measurements. Only its levels passed. The figures are HSE06's, mostly for Si, Ge and GaN, and no gate oxide or silicon nitride was checked.", "levels": "Passed in HSE06 and DD-r²SCAN, and missed in the other two. 55 of 57 were found, and missed by 0.13 eV on average (10% of the gap), and by up to 0.67. DD-r²SCAN's missed by 0.13, HISS's by 0.18 and r²SCAN's by 0.28. Differences within a host missed by 0.14 eV, which is 90% of their mean size, though those over 0.2 eV had the right sign in 93% of pairs. The only three in oxides (Ga₂O₃ and ZnO) were all about 0.4 eV too shallow (34 to 71% of their depth). HSE06's gaps of GaN and AlN are 8% too narrow, and the other hybrids' 5 to 16% too wide. Oxides' gaps may be further off.", "relaxation_energies": "Missed. 20 were too large by 0.17 eV on average (53% of the measured mean), as an offset and not a factor, and the other hybrids' were larger still. In GaN about 0.07 eV of that comes from how the measured ones are defined. Changes within a host were good to 28%, and those over 0.1 eV had the right sign in 96% of pairs. Ten phonon energies were 37% too low, largely as they leave out the ions beyond the cell.", "light": "Missed. All 16 energies were too low, by 0.45 eV on average (17%; DD-r²SCAN's missed by 12% and HISS's by 11%) and by up to 1.3 in ZnO, though changes over 0.2 eV within a host all had the right sign. Ten widths in GaN were within 11% on average, but their order was unreliable.", "cross_sections": "Missed badly. 30 of 44 got a value. The 16 that release under three times their relaxation energy were off by a median factor of 10, and by up to 10⁵. The other 14 were off by a median factor of about 6,000, and by up to 10¹⁰ or more, nearly all too low, as were all 7 at attractive centres.", "barriers": "Missed. The cross-sections' own had a value for only 11, which missed by 0.02 eV on average, or as much as their size. Of the 16 classical barriers on the curves, 8 were under 0.1 eV, and the rest were 0.12 to 2.3 eV. So a high barrier or a small cross-section here doesn't show that the real capture is slow."}, "known_error": "A random sample, of 69 levels of 25 defects, was repeated in HSE06 in a cell about twice as large, at one k-point. In gaps over 2 eV the levels moved by 0.3% of the gap on average, the relaxation energies by 1.5% of their mean and the barriers by 5% of theirs. In narrower gaps those were 1.3%, 7% and 27%, the last mostly in a few cases. Cross-sections typically moved under twofold, but at worst by over 10⁵ (in Ge). By the later, fuller set of those repeats, about one in nine distances between the minima, and one in seven Huang–Rhys factors, moved by 10% or more. Searching 26 crossings in all coordinates changed their barriers by about 20% of their mean, and lowered 5 by over 0.1 eV. In a small cell, VASP's HSE06 repeated 172 sums of the two relaxation energies to 0.3% of their mean in the wider gaps, and to 0.5% in the narrower. In one more it ended in another electronic state, and was 55% higher. A barrier that rests on an extended curve is rough. Searching 61 defects again, with three times the random moves, found a lower state at 7 of their 183 stable charges (4%).", "definitions": "Q is the mass-weighted distance along the straight line from the higher charge's minimum (x = 0) to the lower's (x = 1). A charge's relaxation energy is its energy at the other's structure above its own minimum. Its phonon energy is from the cell's curvature along Q about that minimum, and its Huang–Rhys factor counts the phonons in its relaxation. A barrier on the curves is the least classical energy at which the two states meet, with the carrier at its band's edge. Tunnelling or a crossing off the line can make a real activation energy far lower, and a repulsive centre's field adds to it. Marcus's is (released − λ)²/4λ, for the mean relaxation energy λ, where the two are within twofold. A capture is inverted if it releases more than the final charge's relaxation energy. Light's energies are vertical ones, between the level and that band's edge. They're given where they lie in the gap and both charges keep the carrier on the defect, and don't show that it glows. A width is at half height, for a Gaussian. It takes one vibration along the line for all those in the cell, and so is narrower than they would give wherever soft and stiff ones both take part. A cross-section is for direct capture by many phonons alone, into one final structure, and is the coefficient over √(3kT/m), with the density-of-states mass. It leaves out capture through excited or hydrogen-like states, other vibrations, Auger capture and light, so a real one can be far larger. The carrier is taken to be in its band, though many oxides trap holes by themselves. A host's atom between the sites, with an empty site beside it, has sometimes just swung aside by about 1 Å, with its bonds whole. A small v is a vacancy.", "notes_with_values_in_HSE06_unless_they_name_another_method": ["Some of these results are doubtful; see the notes after them."], "band_gap_eV": {"HSE06": 8.11, "DD-r²SCAN": 10.15, "HISS": 9.45, "r²SCAN": 7.15}, "level_above_valence_band_eV": {"HSE06": 0.76, "DD-r²SCAN": 1.68, "HISS": 1.17, "r²SCAN": 0.16}, "distance_between_the_minima_u½Å": {"HSE06": 1.69, "DD-r²SCAN": 1.64, "HISS": 1.62, "r²SCAN": 1.72}, "longest_move_of_an_atom_Å": {"HSE06": 0.2, "DD-r²SCAN": 0.19, "HISS": 0.2, "r²SCAN": 0.22}, "part_of_each_relaxation_energy_from_ions_beyond_the_cell_eV": 0.39, "states": [{"charge": 2, "net_spin_μB": 1, "structure_in_HSE06": "One Si lies 0.42 Å from a 6-fold site of Al, with 6 O at 1.67 to 1.84 Å. One O lies 0.99 Å from a 4-fold site of O, with 1 O at 1.31 Å and 1 Si at 1.71 Å. Those two atoms are 1.71 Å apart.", "relaxation_is_a_rough_one_from_an_extended_curve_in": "r²SCAN", "relaxation_energy_eV": {"HSE06": 1.32, "DD-r²SCAN": 1.54, "HISS": 1.53, "r²SCAN": 1.12}, "phonon_energy_meV": {"HSE06": 54, "DD-r²SCAN": 59, "HISS": 60, "r²SCAN": 48}, "Huang_Rhys_factor": {"HSE06": 21.0, "DD-r²SCAN": 23.0, "HISS": 23.0, "r²SCAN": 19.0}}, {"charge": 1, "net_spin_μB": 0, "structure_in_HSE06": "One Si lies 0.33 Å from a 6-fold site of Al, with 6 O at 1.65 to 1.88 Å. One O lies 0.95 Å from a 4-fold site of O, with 1 O at 1.38 Å, 1 Si at 1.65 Å and 1 Al at 2.21 Å. Those two atoms are 1.65 Å apart.", "relaxation_energy_eV": {"HSE06": 1.46, "DD-r²SCAN": 1.61, "HISS": 1.64, "r²SCAN": 1.24}, "phonon_energy_meV": {"HSE06": 60, "DD-r²SCAN": 65, "HISS": 67, "r²SCAN": 52}, "Huang_Rhys_factor": {"HSE06": 21.0, "DD-r²SCAN": 22.0, "HISS": 22.0, "r²SCAN": 20.0}}], "electron_capture": {"reaction": "Si_Al–O_i(+2) + e⁻ → Si_Al–O_i(+1)", "centre": "attractive", "energy_released_eV": {"HSE06": 7.35, "DD-r²SCAN": 8.47, "HISS": 8.28, "r²SCAN": 6.99}, "barrier_on_the_curves_eV": {"HSE06": "over 2.5", "DD-r²SCAN": "over 2.5", "HISS": "over 2.5", "r²SCAN": "over 2.5"}, "Marcus's_barrier_eV": {"HSE06": "over 2.5", "DD-r²SCAN": "over 2.5", "HISS": "over 2.5", "r²SCAN": "over 2.5"}, "emitted_light_eV": {"HSE06": 5.9, "DD-r²SCAN": 6.86, "HISS": 6.64, "r²SCAN": 5.75}, "its_width_at_0_K_eV": {"HSE06": 0.73, "DD-r²SCAN": 0.78, "HISS": 0.8, "r²SCAN": 0.67}, "absorbed_light_that_frees_the_carrier_eV": {"DD-r²SCAN": 10.01}, "doubts_on_the_cross_section": "In HSE06 the capture releases over three times its relaxation energy, where one vibration gives far too little, and other routes usually take over. An attractive centre often captures much faster through its hydrogen-like states.", "direct_multiphonon_cross_section_at_300_K_cm²": {"HSE06": "under 1e-24", "DD-r²SCAN": "under 1e-24", "HISS": "under 1e-24", "r²SCAN": "under 1e-24"}, "in_HSE06": {"coupling_eV_per_u½Å": 0.092, "coupling_taken_at": "Si_Al–O_i(+1)", "Sommerfeld_factor_at_300_K": 20.0}}, "hole_capture": {"reaction": "Si_Al–O_i(+1) + h⁺ → Si_Al–O_i(+2)", "centre": "repulsive", "energy_released_eV": {"HSE06": 0.76, "DD-r²SCAN": 1.68, "HISS": 1.17, "r²SCAN": 0.16}, "barrier_rests_on_an_extended_curve_in": "DD-r²SCAN and r²SCAN", "barrier_on_the_curves_eV": {"HSE06": 0.07, "DD-r²SCAN": 0.0, "HISS": 0.03}, "Marcus's_barrier_eV": {"HSE06": 0.07, "DD-r²SCAN": 0.0, "HISS": 0.03, "r²SCAN": 0.22}, "emitted_light_eV": {"DD-r²SCAN": 0.14}, "absorbed_light_that_frees_the_carrier_eV": {"HSE06": 2.22, "DD-r²SCAN": 3.28, "HISS": 2.81, "r²SCAN": 1.4}, "direct_multiphonon_cross_section_at_300_K_cm²": {"HSE06": 5.6e-20, "DD-r²SCAN": 3.9e-19, "HISS": 2e-19, "r²SCAN": 2.4e-22}, "its_range_among_the_hybrids_in_decades": 0.8, "in_HSE06": {"coupling_eV_per_u½Å": 0.0071, "coupling_taken_at": "Si_Al–O_i(+2)", "Sommerfeld_factor_at_300_K": 0.0013, "coefficient_at_300_K_cm³_per_s": 4.5e-13, "cross_section_cm²": {"150 K": 6.4e-21, "450 K": 1.7e-19}, "its_activation_energy_near_300_K_eV": 0.07}}, "agreement_between_methods": {"the_level_lies": {"in the gap's lower half": "HSE06, DD-r²SCAN, HISS and r²SCAN"}, "the_lower_barrier_on_the_curves_is": {"the hole's": "HSE06, DD-r²SCAN, HISS and r²SCAN"}, "the_electron's_capture_is": {"inverted": "HSE06, DD-r²SCAN, HISS and r²SCAN"}, "the_hole's_capture_is": {"not inverted": "HSE06, HISS and r²SCAN", "inverted": "DD-r²SCAN"}, "range_of_λ_among_the_hybrids_as_percent_of_its_mean": 13}, "atoms_in_HSE06": {"orbital_that_takes_the_carrier": "By Löwdin's projections at x = 0.5 and one k-point, which can make like atoms differ, it has 47% on O1 (mostly p), 18% on O2 (mostly p), 13% on O4 (mostly p) and 5% on O5 (mostly p), and 2% on the half of the atoms that is furthest from the defect.", "bonds_and_near_distances_that_change_most_Å_from_+2_to_+1": ["Al1–O1 2.463 → 2.213", "Al2–O2 2.099 → 1.902", "O2–Al3 2.026 → 1.894", "O2–O1 1.307 → 1.380", "O1–Si1 1.712 → 1.646", "O10–Al1 1.808 → 1.873"], "columns": "atom | place at x = 0, in Å from the defect's middle | move to x = 1, in Å | moments at x = 0 and 1, in μB | Bader charges likewise", "nearest_atoms": ["O1 | 0.23 -0.46 0.68 | -0.10 -0.15 -0.03 | 0.48 0.00 | -0.45 -0.85", "Si1 | -0.23 0.46 -0.68 | -0.01 -0.06 0.09 | 0.01 0.00 | 3.32 3.31", "O2 | 0.90 -1.55 0.41 | 0.20 -0.02 0.03 | 0.20 0.00 | -0.72 -0.95", "O3 | -0.83 1.54 -1.81 | 0.00 -0.04 0.04 | 0.00 0.00 | -1.72 -1.72", "O4 | -1.75 0.23 0.23 | -0.07 0.02 0.01 | 0.14 0.00 | -1.58 -1.68", "O5 | 0.58 1.71 0.29 | -0.01 0.00 0.02 | 0.04 0.00 | -1.67 -1.71", "O6 | 1.27 0.20 -1.66 | 0.00 -0.01 0.01 | 0.00 0.00 | -1.70 -1.70", "O7 | -0.80 -0.97 -1.70 | -0.02 -0.02 -0.02 | 0.00 0.00 | -1.70 -1.71", "O8 | -0.84 -1.38 2.63 | -0.02 0.00 0.04 | 0.01 0.00 | -1.71 -1.71", "O9 | 1.57 0.23 2.57 | 0.01 0.02 0.01 | 0.02 0.00 | -1.70 -1.72", "Al1 | -0.17 -2.78 1.41 | 0.04 0.09 -0.06 | 0.01 0.00 | 2.59 2.60", "Al2 | 2.40 -1.28 1.86 | -0.01 0.01 -0.04 | 0.01 0.00 | 2.58 2.59", "Al3 | 2.36 -1.23 -0.95 | 0.00 0.00 0.02 | 0.01 0.00 | 2.59 2.59", "O10 | -0.83 -3.92 2.64 | 0.01 0.04 -0.03 | 0.00 0.00 | -1.73 -1.73"]}, "curves_in_HSE06": {"columns": "x | Q in u½Å | the cell's energy in eV above its own minimum, of Si_Al–O_i(+2) | of Si_Al–O_i(+1). Brackets mark a point that the curve leaves out, as one charge's electrons are changing their state there or before it, and a dash one that wasn't obtained.", "points": ["-1.57 | -2.65 | 2.615 | 6.098", "-1.17 | -1.97 | 1.411 | 4.407", "-0.77 | -1.31 | 0.606 | 3.036", "-0.38 | -0.64 | 0.143 | 1.914", "0.00 | 0.00 | 0.000 | 1.061", "0.25 | 0.42 | 0.062 | 0.619", "0.50 | 0.85 | 0.246 | 0.285", "0.75 | 1.27 | 0.543 | 0.074", "1.00 | 1.69 | 0.927 | 0.000", "1.35 | 2.28 | (1.356) | 0.153", "1.68 | 2.85 | – | 0.611", "2.03 | 3.43 | – | 1.406", "2.38 | 4.04 | – | 2.601"]}, "repeats": {"HSE06_in_80_sites_at_one_k_point": {"level_above_valence_band_eV": 0.74, "distance_u½Å": 1.7, "relaxation_energies_eV": [1.4, 1.48], "barriers_eV": {"electron": "over 2.5", "hole": 0.09}, "sum_of_that_cell's_own_two_relaxation_energies_at_those_structures_eV": {"HSE06 in our DFT code": 1.831, "HSE06 in VASP 6.6.1, at 600 eV": 1.825}}}, "host_crystal": {"primitive_cell_Å": ["-4.7596 0.0000 0.0000", "2.3798 -4.1219 0.0000", "-2.3798 1.3740 4.3321"], "supercell_matrix": [[-2, -3, -1], [0, 2, -1], [3, 0, -1]], "nearest_image_Å": 12.7, "means_over_directions_in_r²SCAN": {"optical_permittivity": 3.1, "static_permittivity": 10.1, "mean_longitudinal_optical_phonon_meV": 108}, "masses_of_one_band_and_valley_in_HSE06": {"electron": {"density_of_states": 0.38, "harmonic_mean": 0.38}, "hole": {"density_of_states": 2.1, "harmonic_mean": 0.9}}}, "notes_on_the_results": {"notes_with_values_in_HSE06_unless_they_name_another_method": ["In the search for starts this pair at +2 lay above its separated parts at every Fermi level, so there it isn't bound, and would last only while they can't move."]}, "run_times": ["HSE06 relaxation and search for lower electronic states in our DFT code, 3 runs (191 atoms): 19 to 24 s each on one H100.", "HSE06 in our DFT code: both charges' relaxations, the points of both curves, and the searches for lower electronic states, 2 runs (81 to 191 atoms): 68 to 147 s each on one H100.", "HSE06 relaxation of the perfect supercell, and band edges in the primitive cell, in our DFT code, 2 runs (80 to 190 atoms): 9 to 22 s each on one H200.", "HSE06 electron–phonon couplings with the band edges in our DFT code (191 atoms): 106 s on one H100.", "DD-r²SCAN in our DFT code: both charges' relaxations, the points of both curves, and the searches for lower electronic states (191 atoms): 217 s on one H100.", "DD-r²SCAN relaxation of the perfect supercell, and band edges in the primitive cell, in our DFT code (190 atoms): 14 s on one H200.", "HISS in our DFT code: both charges' relaxations, the points of both curves, and the searches for lower electronic states (191 atoms): 241 s on one H100.", "HISS relaxation of the perfect supercell, and band edges in the primitive cell, in our DFT code (190 atoms): 28 s on one H200.", "r²SCAN in our DFT code: both charges' relaxations, the points of both curves, and the searches for lower electronic states (191 atoms): 540 s on 32 vCPUs (Intel Xeon 6975P-C).", "r²SCAN relaxation of the perfect supercell, and band edges in the primitive cell, in our DFT code (190 atoms): 12 s on 32 vCPUs (AMD EPYC)."]}